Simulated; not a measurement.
{"film": "amorphous In–Ga–Zn oxide (In:Ga:Zn = 1:1:2)", "defect": "one added H", "method": "Plane-wave PAW DFT in VASP 6.6.1, with the potentials In_d, Ga_d_GW, Zn, O and H, at 450 eV, in a periodic amorphous cell of about 72 metal atoms, made self-consistent at the one k-point (¼, ¼, ¼). Each run begins with a rough one in PBEsol, which in a charged cell gives a BRMIX warning, as it starts from neutral atoms. Every run is a single point at a structure that r²SCAN relaxed in our DFT code, in a cell that a learned potential had quenched. A defect's structure is a minimum from a search about one site. It needn't be the lowest there, nor its charge the stable one. The cell has one defect for about 100 O, and a uniform background cancels any charge. Its O are matched to the perfect film's by the least movement, which also names any vacant site, and a distance from the defect is from the nearest of that site and its H. r²SCAN and LAK are meta-GGAs, and HSE06 is a screened hybrid. A quadrupole coupling, as NMR sees it, is C_Q = eQV_zz/h, where V_zz is the largest principal value in size of the electric field gradient at the nucleus, with the atoms at rest and no spin. η is that tensor's asymmetry, from 0 to 1, and near 1 the sign of C_Q means little. Q is 2.85783 for ²H, −25.58 for ¹⁷O, 772 for ¹¹⁵In, 107 for ⁷¹Ga and 122 for ⁶⁷Zn, in mb (Pyykkö, Mol. Phys. 116, 1328, 2018), the last good to 8%. The cores are frozen, so their polarisation is left out. The atoms described are any H, any hydroxyl's O, the nearest metal to any H on metal and, where electrons are trapped, the nearby metal or pair of metals whose spheres gain most s electrons in r²SCAN. Beside an H, those must also match the metals that hold the electrons in our DFT code. If that leaves no O or no metal, the most changed one is added, which is that within 4 Å whose 1s level the defect moves most, up or down. In, Ga and Zn count as bonded to O within 2.65, 2.35 and 2.5 Å, and to H within 2.45, 2.2 and 2.25, and H to O within 1.3.", "film's_making": "The film is modelled by 8 cubic, periodic and stoichiometric cells of 162 atoms, with no surface and no hydrogen of their own. A learned potential cooled each from a melt, at 30 K/ps from 1,900 to 700 K, at no pressure. Most compositions were cooled more slowly, but those like this one then tend to crystallise. r²SCAN relaxed the cells to zero pressure, though a cube keeps a shear stress of about 1 GPa, and aged them: it put a vacancy (neutral, and +2) or a proton at each O, or a hydride beside each metal atom, relaxed, undid that and relaxed again, and kept any form that was over 0.04 eV lower with no O–O or metal–metal bond. A wider search can still find lower ones. A sputtered or ALD film isn't made so, and its structure may differ.", "known_errors": "Against PySCF's r²SCAN with all electrons in 11 small molecules, the gradients at In, Ga and Zn were on average 10 to 12% too small with the usual potentials, and 2 to 4% with semicore ones, which free the next s and p shells. With either they were about 4% too small at O, and 3% too large at H. In four cells of amorphous InGaZnO₄, semicore potentials raised In's by 10%, Ga's by 9% and Zn's by 4%. No value here is corrected for that. In five defects' cells with the usual potentials, a cutoff of 600 eV or four k-points moved an element's in r²SCAN by under 1% on average. No larger cell was tried, and no second code has repeated a film.", "lab_check": "Against seven measured couplings of Zn, Ga and O in crystalline oxides and hydroxides, r²SCAN's median miss was 20%, which misses our bar of 15%, LAK's 20% and HSE06's 18%. r²SCAN's were 20 to 26% too small at three Ga, 43% at the one Zn, and up to 17% too large at three O. With semicore potentials, which we tried afterwards, its median miss was 18%. We found none at In or H, or in a film.", "series": "Quadrupole couplings: added H atoms in amorphous In–Ga–Zn oxide (In:Ga:Zn = 1:1:2)", "cell": {"name": "cell 4, site 83", "atoms_with_no_defect": "In18 Ga18 Zn36 O90", "side_Å": 12.73, "film's_density_g/cm³": 5.67}, "charge": "−1", "hydrogen_is": "H on metal", "atoms_within_4_Å_of_the_defect_or_described_below,_by_their_numbers_in_this_cell,_xyz_in_Å": "H 162: 0.00 0.00 0.00; Zn 49: -0.37 -0.15 -1.61; Zn 53: 1.19 0.97 0.69; O 93: 2.26 -0.87 0.56; Ga 30: 1.26 -2.19 -0.18; O 129: -0.31 2.06 1.64; O 150: -0.88 1.85 -1.69; O 153: 0.32 -2.03 -1.69; O 84: -2.23 -0.79 1.41; Zn 65: -1.56 0.82 2.42; O 135: -2.44 -0.24 -1.92; O 83: 0.01 -2.95 1.10; Ga 25: -1.12 -1.97 2.26; Ga 34: -3.12 -0.76 -0.25; O 115: 2.87 1.67 -0.25; In 15: -1.18 3.14 -0.04; O 151: -0.29 -0.67 3.28; O 125: -3.17 1.30 -0.08; O 92: 2.26 1.36 2.49; O 81: -0.01 -0.10 -3.73; Zn 64: 2.88 -0.62 2.49; Ga 29: -2.86 1.80 -2.07; O 116: -2.89 -2.67 -0.53", "about_this_form": ["This form came from a search for H on metal, which usually isn't the lowest at this charge: in r²SCAN a hydroxyl beside a metal–metal bond is often lower."], "nuclei": [{"nucleus": "²H of atom 162", "is": "an H on metal", "neighbours_(and_how_many_O_each_metal_has)": "Zn at 1.66 Å (4 O), Zn at 1.68 Å (4 O); nearest O at 2.49 and 2.65 Å", "C_Q_MHz": {"r²SCAN": 0.064, "LAK": 0.065, "HSE06": 0.066}, "η": {"r²SCAN": 0.26, "LAK": 0.24, "HSE06": 0.27}}, {"nucleus": "¹⁷O of atom 93", "is": "the most changed O within 4 Å", "neighbours_(and_how_many_O_each_metal_has)": "Ga at 1.81 Å (4 O), Zn at 2.04 Å (4 O), Zn at 2.14 Å (4 O), In at 2.15 Å (6 O)", "from_the_defect_Å": 2.49, "in_the_perfect_film": "Ga at 1.82 Å (4 O), Zn at 2.08 Å (4 O), Zn at 2.11 Å (4 O), In at 2.27 Å (6 O)", "moved_from_there_Å": 0.38, "in_the_perfect_film_in_r²SCAN": {"C_Q_MHz": 3.19, "η": 0.87}, "C_Q_MHz": {"r²SCAN": -3.98, "LAK": 3.8, "HSE06": -4.14}, "η": {"r²SCAN": 0.99, "LAK": 0.99, "HSE06": 0.98}}, {"nucleus": "⁶⁷Zn of atom 49", "is": "the nearest metal to an H on metal", "neighbours": "O at 2.00, 2.07, 2.09 and 2.15 Å; H at 1.66 Å; nearest metal Zn at 2.85 Å", "from_the_defect_Å": 1.66, "in_the_perfect_film": "O at 1.87, 1.90, 2.07 and 2.09 Å; nearest metal Zn at 2.78 Å", "moved_from_there_Å": 0.24, "in_the_perfect_film_in_r²SCAN": {"C_Q_MHz": -32.6, "η": 0.15}, "C_Q_MHz": {"r²SCAN": 25.6, "LAK": 26.5, "HSE06": 26.5}, "η": {"r²SCAN": 0.35, "LAK": 0.33, "HSE06": 0.32}}], "other_atoms_within_4_Å": {"columns": "the atom (and its neighbours), its distance from the defect in Å, C_Q in MHz in the perfect film in r²SCAN, the same here in r²SCAN, LAK and HSE06, and η here in r²SCAN", "rows": ["Zn 53 (4 O and 1 H, was 4 O) 1.68 -18.3 23.1 23.7 23.7 0.28", "Ga 30 (4 O) 2.53 17.2 -25.3 -25.4 -26.4 0.62", "O 129 (In2Zn2) 2.65 2.54 2.15 2.08 2.28 0.91", "O 150 (InGaZn2, was InZn3) 2.66 4.36 -2.97 -2.78 -3.11 0.43", "O 153 (InGaZn) 2.66 5.68 5.28 4.84 5.50 0.47", "O 84 (Ga2Zn) 2.76 4.52 5.01 4.71 5.17 0.77", "Zn 65 (4 O) 2.99 19.1 23.9 24.5 24.3 0.46", "O 135 (InGa2Zn) 3.11 3.21 3.05 2.89 3.17 0.89", "O 83 (InGa2Zn) 3.15 -2.46 -2.57 -2.41 -2.72 0.55", "Ga 25 (4 O) 3.20 -13.3 -11.8 -11.8 -12.5 0.55", "Ga 34 (5 O) 3.22 -12.2 -9.1 -9.3 -9.5 0.76", "O 115 (In3Zn) 3.33 -2.98 -2.61 -2.44 -2.81 0.75", "In 15 (5 O, was 6 O) 3.36 140 170 169 180 0.60", "O 151 (Ga2Zn) 3.36 -4.68 -4.79 -4.48 -5.00 0.55", "O 125 (Ga3, was InGa3) 3.42 -3.35 -3.49 -3.31 -3.64 0.72", "O 92 (In2Zn2) 3.63 -3.02 -3.11 -2.98 -3.21 0.96", "O 81 (InGaZn2) 3.73 -4.12 4.27 4.09 4.42 0.93", "Zn 64 (4 O) 3.85 -24.5 -19.7 -19.8 -20.8 0.35", "Ga 29 (6 O, was 5 O) 3.96 -11.5 10.7 10.7 11.0 0.09", "O 116 (Ga2Zn) 3.98 3.84 4.15 3.95 4.26 0.15"]}, "run_times": ["r²SCAN ground state, with core levels and field gradients, in VASP, 2 runs (162 to 163 atoms): 512 to 636 s each on 16 vCPUs (Intel Xeon).", "LAK ground state, with core levels and field gradients, in VASP (163 atoms): 483 s on 16 vCPUs (AMD EPYC).", "HSE06 ground state, with core levels and field gradients, in VASP (163 atoms): 2,965 s on 16 vCPUs (AMD EPYC)."]}